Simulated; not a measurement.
{"step": "BH2N(C(CH3)(NCH3))(CH3)* → Me-amd* + BH2*", "abbreviations": {"Me-amd": "N,N'-dimethylacetamidinate, C4H9N2"}, "face": "Ru(0001)", "about": "Part of a network of reactions for the thermal atomic layer deposition of Ru on itself. The slab was cut from the crystal at rev-vdW-DF2's lattice (a = 2.711, c = 4.276 Å), and is 6.4 Å thick, with its lowest 50% of atoms held. In rev-vdW-DF2's tests of this slab with Cl, CO and an adatom, a finer k-mesh than the energies' moved an energy of adsorption by up to 0.01 eV (0.5%), a wider cell (where the site was the same) by 0.01 eV (0.6%), and more held layers by 0.07 eV (3.3%), where the percentages are of those energies' mean size.", "method": "Plane-wave PAW DFT in our DFT code. rev-vdW-DF2 made the structures and vibrations, from starts that learned potentials proposed, and r²SCAN+rVV10, optB88-vdW and RPBE are single points on those structures. optB88-vdW is close kin to rev-vdW-DF2, so their agreement shows little, and RPBE has no dispersion, so it binds large fragments too weakly. A star marks what is adsorbed. Each fragment is alone in its cell on a clean face, where a film that grows is crowded and rough. Energies are electronic, with no zero-point energy unless they say so. The slab is Ru64, with its lowest 32 atoms held, in a cell of 1.02 nm² by 25 Å, with a dipole correction. Its k-mesh is 2×2 shifted for structures and 3×3 shifted for energies, which are extrapolated from a Gaussian smearing of 0.2 eV. Each energy had a search for lower electronic states. rev-vdW-DF2's also tested for a magnet, and the other methods have spin only where it found one. Wavenumbers are with the slab held still, so by the reduced mass the stretch of a bond to one of its atoms is too low, by up to about half where that atom is much the lighter. Reactants and products are each at their lowest found, and apart, from runs that aren't among those timed here. Free molecules and solids were relaxed in rev-vdW-DF2 too, in cells and meshes of their own, and each method has one cutoff for them and the slab. Atoms count as bonded within 1.22 times the sum of their covalent radii plus 0.1 Å, and hollows of different stacking aren't told apart.", "search": "The learned potential PET-MAD began 18 scans and 40 guesses with the bonds half made, and refined the lowest, which it also tried at 24 other places. Another learned potential climbed from 32 copies of the lowest tops. DFT tried 3 of the lowest paths, and a lower one may exist. Moves between sites and conformers are taken to be faster than the step. One calculator jumped between all these structures, which is the likely cause of any warning on its trajectory's energy.", "known_errors": ["Against 15 barriers of small molecules on Ru, Rh, Ir and NiAl, derived from measurements (three are those of functionals that match molecular beams, one of them RPBE), the mean absolute error was 0.41 eV (46% of the mean size) in rev-vdW-DF2, 0.50 (55%) in r²SCAN+rVV10, 0.35 (39%) in optB88-vdW and 0.16 (18%) in RPBE. On average rev-vdW-DF2 put the 7 from the gas 0.56 eV (77%) too low, the 5 splittings on the surface 0.29 eV (31%) too low and the 3 recombinations 0.28 eV (22%) too high. In rev-vdW-DF2, 29 differences between them of over 0.2 eV (0.87 on average) were 58% off, and 86% had the right sign. So rev-vdW-DF2 missed our pass mark (0.2 eV and 25%, with differences under 50% off and 85% right in sign). RPBE met it. Trends between faces are barely tested. No measured case had a halogen, a precursor or a large ligand, or was on Mo or a silicide.", "A random 162 steps were searched again on PET-MAD alone, about three times as hard and from another seed. In rev-vdW-DF2 its top was over 0.1 eV lower (about 14% of a typical barrier) in 24, and that much higher in 11. Only 10 of the lower ones were converged saddles that lead to the products, and those were at most 0.5 eV lower.", "As a test of the program alone, VASP made r²SCAN+rVV10 single points on the same structures for 1099 steps of smaller fragments without spin. Its barriers differed from our DFT code's by a mean 0.004 eV (0.6% of their mean size), and by at most 0.03."], "outcome": "The top is a saddle that was converged on DFT's forces, with a negative curvature along its mode. DFT relaxations from its two sides gave the structures before and after it. Those could stop at 0.05 eV/Å, so either may be a shelf and no true minimum.", "top_above_the_reactants_eV": {"rev-vdW-DF2": 0.95, "r²SCAN+rVV10": 0.94, "optB88-vdW": 0.86, "RPBE": 0.7, "range": "0.25 eV, 29% of their mean size (0.09 eV without RPBE)"}, "top_above_the_free_molecule_eV": {"rev-vdW-DF2": -2.52, "r²SCAN+rVV10": -3.08, "optB88-vdW": -2.4, "RPBE": -0.64, "range": "2.44 eV, 113% of their mean size (0.68 eV without RPBE)", "signs": "agree"}, "reaction_energy_eV": {"rev-vdW-DF2": 0.61, "r²SCAN+rVV10": 0.54, "optB88-vdW": 0.55, "RPBE": 0.4, "range": "0.21 eV, 40% of their mean size (0.07 eV without RPBE)", "signs": "agree"}, "rates": {"about": "By transition-state theory, at kT/h over the highest in free energy of the top and the two sides, with no tunnelling, diffusion or count of equivalent paths. Where two fragments meet, a constant is per site, and is to be multiplied by both coverages. The adsorbate's atoms vibrate harmonically on a rigid slab, with imaginary modes and those under 50 cm⁻¹ raised to that, which understates the entropy of what is loosely bound.", "°C": [200, 300, 400], "forward": {"rev-vdW-DF2_zero_point_change_to_the_top_eV": -0.07, "rev-vdW-DF2_prefactor_over_the_top_at_300_°C_per_s": "5.4e+13", "log10_rate_constant_per_s": {"rev-vdW-DF2": [4.2, 6.0, 7.2], "r²SCAN+rVV10": [4.3, 6.1, 7.3], "optB88-vdW": [5.1, 6.7, 7.8], "RPBE": [6.9, 8.2, 9.1], "range": [2.7, 2.2, 1.9], "range_without_RPBE": [0.9, 0.7, 0.6]}}, "backward": {"rev-vdW-DF2_zero_point_change_to_the_top_eV": 0.01, "rev-vdW-DF2_prefactor_over_the_top_at_300_°C_per_s": "2.7e+12", "log10_rate_constant_per_s": {"rev-vdW-DF2": [8.6, 9.3, 9.8], "r²SCAN+rVV10": [8.1, 8.8, 9.4], "optB88-vdW": [9.0, 9.6, 10.0], "RPBE": [9.1, 9.7, 10.1], "range": [1.0, 0.9, 0.7], "range_without_RPBE": [0.9, 0.8, 0.6]}}, "from_the_gas": {"about": "Of an ideal gas that is trapped at every collision, and then either leaves or takes this step, on 15 sites a nm².", "collisions_per_site_and_s_at_10_Pa": [8200.0, 7400.0, 6800.0], "log10_chance_per_collision": {"rev-vdW-DF2": [0.0, 0.0, 0.0], "r²SCAN+rVV10": [0.0, 0.0, 0.0], "optB88-vdW": [0.0, 0.0, 0.0], "RPBE": [-0.1, -0.6, -1.3], "range": [0.1, 0.6, 1.3], "range_without_RPBE": [0.0, 0.0, 0.0]}}}, "in_rev-vdW-DF2": {"apart": {"BH2N(C(CH3)(NCH3))(CH3)*": "B to 3 Ru; H to 1 Ru (×2); N to 1 Ru; C to 1 Ru; N to 2 Ru", "BH2*": "B to 3 Ru; H to 1 Ru (×2)", "Me-amd*": "N to 2 Ru; N to 1 Ru"}, "along_the_path": {"before": {"eV_against_the_top_on_the_structures_mesh": -0.79, "parting_B1–N4_Å": 1.54, "bonded": "B to 3 Ru; H to 1 Ru (×2); N to 1 Ru (×2)"}, "top": {"eV_against_the_top_on_the_structures_mesh": 0.0, "parting_B1–N4_Å": 2.51, "bonded": "B to 3 Ru; H to 1 Ru (×2); N to 1 Ru (×2)"}, "after": {"eV_against_the_top_on_the_structures_mesh": -0.32, "parting_B1–N4_Å": 3.13, "bonded": "B to 3 Ru; H to 1 Ru (×2); N to 2 Ru; N to 1 Ru"}}, "at_the_top": {"bonds_to_the_slab_Å": {"B1–Ru(s)": [2.04, 2.06, 2.19], "H2–Ru(s)": [1.89], "H3–Ru(s)": [1.92], "N4–Ru(s)": [2.12], "N14–Ru(s)": [2.08]}, "own_bonds_Å": {"B1–H2": 1.29, "B1–H3": 1.28, "N4–C5": 1.47, "N4–C9": 1.35, "C9–C10": 1.51, "C9–N14": 1.33, "N14–C15": 1.46}, "bader_charge_e": -0.49, "bader_charges_e": {"B1": 0.74, "N4": -1.07, "C5": 0.31, "C9": 1.0, "C10": 0.02, "N14": -1.09, "C15": 0.32}, "work_function_eV": {"clean": 5.3, "with_it": 3.86}, "d_band_centre_of_the_bonded_atoms_when_clean_eV": -1.46, "largest_move_of_a_slab_atom_Å": 0.16, "wavenumbers_cm-1": "69i 48 94 104 123 158 198 225 238 251 286 329 369 438 440 473 520 540 554 619 638 677 809 958 1000 1018 1066 1075 1086 1092 1121 1128 1346 1355 1367 1395 1405 1417 1424 1431 1432 1458 1471 1915 2003 2870 2897 2922 2947 2960 2963 2978 3026 3065", "structure_Å": "B1 0.00 0.00 1.35; H2 1.10 -0.40 1.89; H3 -1.07 -0.42 1.91; N4 -0.36 2.35 2.15; C5 0.82 2.70 2.96; H6 0.90 3.79 3.10; H7 1.72 2.37 2.43; H8 0.80 2.21 3.94; C9 -1.56 2.33 2.77; C10 -1.65 2.77 4.21; H11 -0.96 3.59 4.41; H12 -2.66 3.11 4.46; H13 -1.40 1.94 4.90; N14 -2.65 1.93 2.12; C15 -3.89 1.76 2.88; H16 -4.59 1.16 2.29; H17 -3.72 1.22 3.83; H18 -4.38 2.73 3.09; Ru(s) -1.45 -0.67 0.05; Ru(s) 1.44 -0.65 0.05; Ru(s) -0.03 1.82 0.13; Ru(s) -2.74 1.77 0.05"}}, "notes": ["No barrier was sought between the gas and its adsorbed state."], "run_times": ["a search for a fragment's poses with the learned potential PET-MAD (82 atoms): 460 s on 16 vCPUs (AMD EPYC).", "a search for a step's saddles with the learned potential PET-MAD (82 atoms): 823 s on 16 vCPUs (AMD EPYC).", "rev-vdW-DF2 search for a saddle and its ends in our DFT code, with the learned potential PET-MAD choosing the steps, 2 runs (82 atoms): 427 to 489 s each on 16 vCPUs (AMD EPYC).", "rev-vdW-DF2 relaxation of a slab in our DFT code (64 atoms): 29 s on 16 vCPUs (AMD EPYC).", "rev-vdW-DF2 single point on a slab in our DFT code, with a search for lower electronic states, 3 runs (64 to 82 atoms): 18 to 322 s each on 16 vCPUs (AMD EPYC, Intel Xeon).", "r²SCAN+rVV10 single point on a slab in our DFT code, with a search for lower electronic states, 2 runs (64 to 82 atoms): 115 to 175 s each on 16 vCPUs (AMD EPYC).", "optB88-vdW single point on a slab in our DFT code, with a search for lower electronic states, 2 runs (64 to 82 atoms): 35 to 57 s each on 16 vCPUs (AMD EPYC).", "RPBE single point on a slab in our DFT code, with a search for lower electronic states, 2 runs (64 to 82 atoms): 31 to 67 s each on 16 vCPUs (AMD EPYC, Intel Xeon).", "searches for saddles and their ends with a learned potential, and not DFT (82 atoms): 25 s on one shared H100.", "rev-vdW-DF2 force constants of an adsorbate by finite differences in our DFT code, 3 runs (82 atoms): 741 to 1,682 s each on 16 vCPUs (AMD EPYC, Intel Xeon)."]}